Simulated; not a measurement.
{"series": "on several surfaces: Ta(NMe₂)₅ binds at X–H and loses NMe₂ as HNMe₂", "what_changes": "the surface", "about": "These values are gathered from the members' own records, and the series may have further members that aren't given here. A pair of members is compared in the methods that have both. The methods disagree on it if two put it in opposite orders, each by more than any stated margin, and it's otherwise too close to tell if one is within that margin. Signs are counted likewise. A percentage is null where the mean size is within the margin. Agreement between methods doesn't show that they're right.", "quantities": [{"quantity": "the barrier from the lowest earlier minimum on the surface to the saddle, in eV", "methods_and_checks": [{"for": ["Ge(100)-(2×1), with one H on each dimer atom"], "about": "Plane-wave PAW DFT on slabs in the DFT code, with no zero-point terms. A learned potential proposed the structures, r²SCAN+rVV10 converged them, and any other method is a single point on those. This sort of step hasn't been checked against measurements. Where 17 of our saddles' energies from the gas were set against experiments, mostly for small molecules on silicon and metals, r²SCAN+rVV10 was off by 0.38 eV on average (70% of their mean size), and too low in 16. On the same structures the error was 0.30 eV (55%) in rev-vdW-DF2, 0.28 eV (51%) in RPBE. RPBE has no dispersion term, so can put a state that dispersion binds, as it does a large adsorbed molecule, far too high. The methods' agreement is therefore also counted without it."}, {"for": ["Ge(100)-(2×1), with one OH and one H on each dimer, and every OH on the same side of the row"], "about": "Plane-wave PAW DFT on slabs in the DFT code, with no zero-point terms. A learned potential proposed the structures, r²SCAN+rVV10 converged them, and any other method is a single point on those. This sort of step missed our check against measurements. Against 4 measured apparent activation energies, of silanes with silica's OH and of water with Al–CH₃, with zero-point terms added, r²SCAN+rVV10 was off by 0.27 eV on average (31% of their mean size), and too low in 2. On the same structures the error was 0.26 eV (30%) in HSE06-D3(BJ), 0.28 eV (33%) in rev-vdW-DF2, 0.48 eV (56%) in RPBE. Of 5 differences over 0.3 eV between those cases, r²SCAN+rVV10 had the right sign in 3, and was off by 0.45 eV (55%) on average. One reference was measured in supercritical CO₂, and one is our slope through two measured rates. No barrier of a metal precursor, or on a nitride, was checked. As a rough test of energies, one molecule's ligand exchanges in r²SCAN+rVV10 released this share of a whole cycle's measured heat, which includes the film's condensation: 72% for Al₂O₃. RPBE has no dispersion term, so can put a state that dispersion binds, as it does a large adsorbed molecule, far too high. The methods' agreement is therefore also counted without it. A value “on a cluster” is a hybrid's on the slab, corrected to the named method on a cluster that is cut from it, and so isn't independent of that hybrid's."}, {"for": ["TiN(111), with a full layer of NH in the places of the next N", "amorphous HfO₂ with 6.7 OH per nm²", "amorphous InGaZnO₄ with 6.9 OH per nm²", "amorphous Ta₂O₅ with 4.7 OH per nm²", "chlorinated α-Al₂O₃(0001), with 5.1 terminal Cl and 5.1 bridging OH per nm²", "hydroxylated anatase TiO₂(001), with 4.7 terminal OH per nm²", "hydroxylated bixbyite In₂O₃(111), with 3.4 bridging OH per nm²", "hydroxylated hexagonal La₂O₃(0001), with 10.0 OH per nm²", "hydroxylated monoclinic HfO₂(-111), with 2.3 terminal OH and 2.3 bridging OH per nm²", "hydroxylated monoclinic HfO₂(-111), with 2.3 terminal OH, 2.3 bridging OH and 2.3 H₂O per nm²", "hydroxylated monoclinic HfO₂(001), with 7.6 bridging OH per nm²", "hydroxylated monoclinic ZrO₂(-111), with 2.3 terminal OH, 2.3 bridging OH and 2.3 H₂O per nm²", "hydroxylated monoclinic ZrO₂(001), with 7.5 bridging OH per nm²", "hydroxylated wurtzite ZnO(0001), with 5.6 bridging OH per nm²", "hydroxylated wurtzite ZnO(10-10), with 3.0 terminal OH, 3.0 bridging OH and 3.0 H₂O per nm²", "hydroxylated α-Al₂O₃(0001), with 15.3 bridging OH per nm²", "hydroxylated β-Ga₂O₃(010), with 5.8 terminal OH and 5.8 bridging OH per nm²", "α-cristobalite SiO₂(101) with 4.9 single silanols per nm²", "β-Si₃N₄(0001) with 6.0 NH₂ and 6.0 NH per nm²", "θ-TaN(0001), with a full layer of NH in the places of the next N"], "about": "Plane-wave PAW DFT on slabs in the DFT code, with no zero-point terms. A learned potential proposed the structures, r²SCAN+rVV10 converged them, and any other method is a single point on those. This sort of step missed our check against measurements. Against 4 measured apparent activation energies, of silanes with silica's OH and of water with Al–CH₃, with zero-point terms added, r²SCAN+rVV10 was off by 0.27 eV on average (31% of their mean size), and too low in 2. On the same structures the error was 0.26 eV (30%) in HSE06-D3(BJ), 0.28 eV (33%) in rev-vdW-DF2, 0.48 eV (56%) in RPBE. Of 5 differences over 0.3 eV between those cases, r²SCAN+rVV10 had the right sign in 3, and was off by 0.45 eV (55%) on average. One reference was measured in supercritical CO₂, and one is our slope through two measured rates. No barrier of a metal precursor, or on a nitride, was checked. As a rough test of energies, one molecule's ligand exchanges in r²SCAN+rVV10 released this share of a whole cycle's measured heat, which includes the film's condensation: 72% for Al₂O₃. RPBE has no dispersion term, so can put a state that dispersion binds, as it does a large adsorbed molecule, far too high. The methods' agreement is therefore also counted without it."}], "members": [{"member": "Ge(100)-(2×1), with one H on each dimer atom", "note": "No path was found."}, {"member": "Ge(100)-(2×1), with one OH and one H on each dimer, and every OH on the same side of the row", "r²SCAN+rVV10": 0.11, "HSE06-D3(BJ)": 0.1, "rev-vdW-DF2": 0.09, "RPBE": 0.16, "ωB97M-V on a cluster": 0.15}, {"member": "TiN(111), with a full layer of NH in the places of the next N", "note": "Its own record lists a doubt.", "r²SCAN+rVV10": 1.94, "rev-vdW-DF2": 2.02, "RPBE": 3.64}, {"member": "amorphous HfO₂ with 6.7 OH per nm²", "note": "Its value was withheld."}, {"member": "amorphous InGaZnO₄ with 6.9 OH per nm²", "note": "Its own record lists a doubt. It lies at whichever site of one amorphous patch its own search chose, so a difference from another member can be that of their sites. Its saddle is very loose, or another motion's.", "r²SCAN+rVV10": 0.29, "HSE06-D3(BJ)": 0.27, "rev-vdW-DF2": 0.3, "RPBE": 0.26}, {"member": "amorphous Ta₂O₅ with 4.7 OH per nm²", "note": "A path with no barrier was found."}, {"member": "chlorinated α-Al₂O₃(0001), with 5.1 terminal Cl and 5.1 bridging OH per nm²", "note": "Its own record lists a doubt. Its barrier is out of a deeper well, in which a bond has already changed.", "r²SCAN+rVV10": 4.16, "HSE06-D3(BJ)": 4.09, "rev-vdW-DF2": 4.09, "RPBE": 6.35, "ωB97M-V": 4.04}, {"member": "hydroxylated anatase TiO₂(001), with 4.7 terminal OH per nm²", "note": "A path with no barrier was found."}, {"member": "hydroxylated bixbyite In₂O₃(111), with 3.4 bridging OH per nm²", "note": "Its own record lists a doubt. Its largest rise ends at a product far above its lowest.", "r²SCAN+rVV10": 0.17, "HSE06-D3(BJ)": 0.16, "rev-vdW-DF2": 0.21, "RPBE": 0.35}, {"member": "hydroxylated hexagonal La₂O₃(0001), with 10.0 OH per nm²", "r²SCAN+rVV10": 0.26, "rev-vdW-DF2": 0.21, "RPBE": 0.26, "ωB97M-V": 0.35}, {"member": "hydroxylated monoclinic HfO₂(-111), with 2.3 terminal OH and 2.3 bridging OH per nm²", "note": "Its own record lists a doubt. Its largest rise ends at a product far above its lowest.", "r²SCAN+rVV10": 0.08, "HSE06-D3(BJ)": 0.09, "rev-vdW-DF2": 0.07, "RPBE": 0.17, "ωB97M-V": 0.13}, {"member": "hydroxylated monoclinic HfO₂(-111), with 2.3 terminal OH, 2.3 bridging OH and 2.3 H₂O per nm²", "note": "Its own record lists a doubt. Its largest rise ends at a product far above its lowest.", "r²SCAN+rVV10": 0.13, "HSE06-D3(BJ)": 0.22, "rev-vdW-DF2": 0.29, "RPBE": 1.18, "ωB97M-V": 0.11}, {"member": "hydroxylated monoclinic HfO₂(001), with 7.6 bridging OH per nm²", "note": "Its own record lists a doubt. Its largest rise ends at a product far above its lowest.", "r²SCAN+rVV10": 0.11, "HSE06-D3(BJ)": 0.2, "RPBE": 1.87, "ωB97M-V": 0.15}, {"member": "hydroxylated monoclinic ZrO₂(-111), with 2.3 terminal OH, 2.3 bridging OH and 2.3 H₂O per nm²", "note": "Its own record lists a doubt. Its largest rise ends at a product far above its lowest.", "r²SCAN+rVV10": 0.1, "HSE06-D3(BJ)": 0.18, "rev-vdW-DF2": 0.26, "RPBE": 1.14, "ωB97M-V": 0.09}, {"member": "hydroxylated monoclinic ZrO₂(001), with 7.5 bridging OH per nm²", "note": "Its own record lists a doubt. Its largest rise ends at a product far above its lowest.", "r²SCAN+rVV10": 0.16, "HSE06-D3(BJ)": 0.23, "rev-vdW-DF2": 0.23, "RPBE": 0.85, "ωB97M-V": 0.19}, {"member": "hydroxylated wurtzite ZnO(0001), with 5.6 bridging OH per nm²", "note": "Its own record lists a doubt.", "r²SCAN+rVV10": 0.29, "HSE06-D3(BJ)": 0.31, "RPBE": 0.41}, {"member": "hydroxylated wurtzite ZnO(10-10), with 3.0 terminal OH, 3.0 bridging OH and 3.0 H₂O per nm²", "note": "Its own record lists a doubt. Its largest rise ends at a product far above its lowest.", "r²SCAN+rVV10": 0.05, "HSE06-D3(BJ)": 0.08, "rev-vdW-DF2": 0.05, "RPBE": 0.04}, {"member": "hydroxylated α-Al₂O₃(0001), with 15.3 bridging OH per nm²", "note": "Its own record lists a doubt.", "r²SCAN+rVV10": 1.28, "HSE06-D3(BJ)": 1.37, "rev-vdW-DF2": 1.34, "RPBE": 2.57, "ωB97M-V": 1.32}, {"member": "hydroxylated β-Ga₂O₃(010), with 5.8 terminal OH and 5.8 bridging OH per nm²", "note": "Its own record lists a doubt. Its largest rise ends at a product far above its lowest.", "r²SCAN+rVV10": 0.37, "HSE06-D3(BJ)": 0.46, "rev-vdW-DF2": 0.39, "RPBE": 0.81, "ωB97M-V": 0.48}, {"member": "α-cristobalite SiO₂(101) with 4.9 single silanols per nm²", "note": "Its value was withheld."}, {"member": "β-Si₃N₄(0001) with 6.0 NH₂ and 6.0 NH per nm²", "note": "Its own record lists a doubt.", "r²SCAN+rVV10": 1.54, "HSE06-D3(BJ)": 1.61, "rev-vdW-DF2": 1.62, "RPBE": 2.71, "ωB97M-V": 1.59}, {"member": "θ-TaN(0001), with a full layer of NH in the places of the next N", "note": "No path was found."}]}, {"quantity": "the largest rise on the whole way from the reactants to the products, any desorption included, in eV", "methods_and_checks": [{"for": ["Ge(100)-(2×1), with one H on each dimer atom"], "about": "Plane-wave PAW DFT on slabs in the DFT code, with no zero-point terms. A learned potential proposed the structures, r²SCAN+rVV10 converged them, and any other method is a single point on those. This sort of step hasn't been checked against measurements. Where 17 of our saddles' energies from the gas were set against experiments, mostly for small molecules on silicon and metals, r²SCAN+rVV10 was off by 0.38 eV on average (70% of their mean size), and too low in 16. On the same structures the error was 0.30 eV (55%) in rev-vdW-DF2, 0.28 eV (51%) in RPBE. RPBE has no dispersion term, so can put a state that dispersion binds, as it does a large adsorbed molecule, far too high. The methods' agreement is therefore also counted without it."}, {"for": ["Ge(100)-(2×1), with one OH and one H on each dimer, and every OH on the same side of the row"], "about": "Plane-wave PAW DFT on slabs in the DFT code, with no zero-point terms. A learned potential proposed the structures, r²SCAN+rVV10 converged them, and any other method is a single point on those. This sort of step missed our check against measurements. Against 4 measured apparent activation energies, of silanes with silica's OH and of water with Al–CH₃, with zero-point terms added, r²SCAN+rVV10 was off by 0.27 eV on average (31% of their mean size), and too low in 2. On the same structures the error was 0.26 eV (30%) in HSE06-D3(BJ), 0.28 eV (33%) in rev-vdW-DF2, 0.48 eV (56%) in RPBE. Of 5 differences over 0.3 eV between those cases, r²SCAN+rVV10 had the right sign in 3, and was off by 0.45 eV (55%) on average. One reference was measured in supercritical CO₂, and one is our slope through two measured rates. No barrier of a metal precursor, or on a nitride, was checked. As a rough test of energies, one molecule's ligand exchanges in r²SCAN+rVV10 released this share of a whole cycle's measured heat, which includes the film's condensation: 72% for Al₂O₃. RPBE has no dispersion term, so can put a state that dispersion binds, as it does a large adsorbed molecule, far too high. The methods' agreement is therefore also counted without it. A value “on a cluster” is a hybrid's on the slab, corrected to the named method on a cluster that is cut from it, and so isn't independent of that hybrid's."}, {"for": ["TiN(111), with a full layer of NH in the places of the next N", "amorphous HfO₂ with 6.7 OH per nm²", "amorphous InGaZnO₄ with 6.9 OH per nm²", "amorphous Ta₂O₅ with 4.7 OH per nm²", "chlorinated α-Al₂O₃(0001), with 5.1 terminal Cl and 5.1 bridging OH per nm²", "hydroxylated anatase TiO₂(001), with 4.7 terminal OH per nm²", "hydroxylated bixbyite In₂O₃(111), with 3.4 bridging OH per nm²", "hydroxylated hexagonal La₂O₃(0001), with 10.0 OH per nm²", "hydroxylated monoclinic HfO₂(-111), with 2.3 terminal OH and 2.3 bridging OH per nm²", "hydroxylated monoclinic HfO₂(-111), with 2.3 terminal OH, 2.3 bridging OH and 2.3 H₂O per nm²", "hydroxylated monoclinic HfO₂(001), with 7.6 bridging OH per nm²", "hydroxylated monoclinic ZrO₂(-111), with 2.3 terminal OH, 2.3 bridging OH and 2.3 H₂O per nm²", "hydroxylated monoclinic ZrO₂(001), with 7.5 bridging OH per nm²", "hydroxylated wurtzite ZnO(0001), with 5.6 bridging OH per nm²", "hydroxylated wurtzite ZnO(10-10), with 3.0 terminal OH, 3.0 bridging OH and 3.0 H₂O per nm²", "hydroxylated α-Al₂O₃(0001), with 15.3 bridging OH per nm²", "hydroxylated β-Ga₂O₃(010), with 5.8 terminal OH and 5.8 bridging OH per nm²", "α-cristobalite SiO₂(101) with 4.9 single silanols per nm²", "β-Si₃N₄(0001) with 6.0 NH₂ and 6.0 NH per nm²", "θ-TaN(0001), with a full layer of NH in the places of the next N"], "about": "Plane-wave PAW DFT on slabs in the DFT code, with no zero-point terms. A learned potential proposed the structures, r²SCAN+rVV10 converged them, and any other method is a single point on those. This sort of step missed our check against measurements. Against 4 measured apparent activation energies, of silanes with silica's OH and of water with Al–CH₃, with zero-point terms added, r²SCAN+rVV10 was off by 0.27 eV on average (31% of their mean size), and too low in 2. On the same structures the error was 0.26 eV (30%) in HSE06-D3(BJ), 0.28 eV (33%) in rev-vdW-DF2, 0.48 eV (56%) in RPBE. Of 5 differences over 0.3 eV between those cases, r²SCAN+rVV10 had the right sign in 3, and was off by 0.45 eV (55%) on average. One reference was measured in supercritical CO₂, and one is our slope through two measured rates. No barrier of a metal precursor, or on a nitride, was checked. As a rough test of energies, one molecule's ligand exchanges in r²SCAN+rVV10 released this share of a whole cycle's measured heat, which includes the film's condensation: 72% for Al₂O₃. RPBE has no dispersion term, so can put a state that dispersion binds, as it does a large adsorbed molecule, far too high. The methods' agreement is therefore also counted without it."}], "members": [{"member": "Ge(100)-(2×1), with one H on each dimer atom", "note": "No path was found."}, {"member": "Ge(100)-(2×1), with one OH and one H on each dimer, and every OH on the same side of the row", "r²SCAN+rVV10": 1.02, "HSE06-D3(BJ)": 0.87, "rev-vdW-DF2": 0.85, "RPBE": 1.46, "ωB97M-V on a cluster": 1.04}, {"member": "TiN(111), with a full layer of NH in the places of the next N", "note": "Its own record lists a doubt.", "r²SCAN+rVV10": 1.94, "rev-vdW-DF2": 2.02, "RPBE": 4.45}, {"member": "amorphous HfO₂ with 6.7 OH per nm²", "note": "Its own record lists a doubt. Its largest rise ends at a product far above its lowest. It lies at whichever site of one amorphous patch its own search chose, so a difference from another member can be that of their sites. DFT also found a path with no barrier, whose end or products lie higher.", "HSE06-D3(BJ)": 0.15, "RPBE": 1.69, "ωB97M-V": 0.4}, {"member": "amorphous InGaZnO₄ with 6.9 OH per nm²", "note": "Other bonds changed too, so its value isn't this step's."}, {"member": "amorphous Ta₂O₅ with 4.7 OH per nm²", "note": "A path with no barrier was found. The rise from the adsorbed complex is unknown."}, {"member": "chlorinated α-Al₂O₃(0001), with 5.1 terminal Cl and 5.1 bridging OH per nm²", "note": "Its own record lists a doubt. Its barrier is out of a deeper well, in which a bond has already changed.", "r²SCAN+rVV10": 4.16, "HSE06-D3(BJ)": 4.09, "rev-vdW-DF2": 4.09, "RPBE": 6.35, "ωB97M-V": 4.04}, {"member": "hydroxylated anatase TiO₂(001), with 4.7 terminal OH per nm²", "note": "A path with no barrier was found. The rise from the adsorbed complex is unknown."}, {"member": "hydroxylated bixbyite In₂O₃(111), with 3.4 bridging OH per nm²", "note": "Its own record lists a doubt. Its largest rise ends at a product far above its lowest.", "HSE06-D3(BJ)": 0.58, "rev-vdW-DF2": 0.56, "RPBE": 1.24}, {"member": "hydroxylated hexagonal La₂O₃(0001), with 10.0 OH per nm²", "r²SCAN+rVV10": 0.34, "rev-vdW-DF2": 0.21, "RPBE": 1.77, "ωB97M-V": 0.37}, {"member": "hydroxylated monoclinic HfO₂(-111), with 2.3 terminal OH and 2.3 bridging OH per nm²", "note": "Its own record lists a doubt. Its largest rise ends at a product far above its lowest.", "r²SCAN+rVV10": 0.88, "HSE06-D3(BJ)": 0.81, "rev-vdW-DF2": 0.74, "RPBE": 1.39, "ωB97M-V": 0.92}, {"member": "hydroxylated monoclinic HfO₂(-111), with 2.3 terminal OH, 2.3 bridging OH and 2.3 H₂O per nm²", "note": "Its own record lists a doubt. Its largest rise ends at a product far above its lowest.", "r²SCAN+rVV10": 0.74, "HSE06-D3(BJ)": 0.58, "rev-vdW-DF2": 0.55, "RPBE": 2.07, "ωB97M-V": 0.83}, {"member": "hydroxylated monoclinic HfO₂(001), with 7.6 bridging OH per nm²", "note": "Its own record lists a doubt. Its largest rise ends at a product far above its lowest.", "r²SCAN+rVV10": 0.23, "HSE06-D3(BJ)": 0.2, "RPBE": 2.87, "ωB97M-V": 0.23}, {"member": "hydroxylated monoclinic ZrO₂(-111), with 2.3 terminal OH, 2.3 bridging OH and 2.3 H₂O per nm²", "note": "Its own record lists a doubt. Its largest rise ends at a product far above its lowest.", "r²SCAN+rVV10": 0.73, "HSE06-D3(BJ)": 0.58, "rev-vdW-DF2": 0.54, "RPBE": 2.0, "ωB97M-V": 0.82}, {"member": "hydroxylated monoclinic ZrO₂(001), with 7.5 bridging OH per nm²", "note": "Its own record lists a doubt. Its largest rise ends at a product far above its lowest.", "r²SCAN+rVV10": 1.02, "HSE06-D3(BJ)": 0.9, "rev-vdW-DF2": 0.85, "RPBE": 1.83, "ωB97M-V": 1.15}, {"member": "hydroxylated wurtzite ZnO(0001), with 5.6 bridging OH per nm²", "note": "Its own record lists a doubt.", "r²SCAN+rVV10": 0.29, "HSE06-D3(BJ)": 0.31, "RPBE": 1.36}, {"member": "hydroxylated wurtzite ZnO(10-10), with 3.0 terminal OH, 3.0 bridging OH and 3.0 H₂O per nm²", "note": "Its own record lists a doubt. Its largest rise ends at a product far above its lowest.", "r²SCAN+rVV10": 0.95, "HSE06-D3(BJ)": 0.75, "rev-vdW-DF2": 0.75, "RPBE": 1.61}, {"member": "hydroxylated α-Al₂O₃(0001), with 15.3 bridging OH per nm²", "note": "Its own record lists a doubt.", "r²SCAN+rVV10": 1.28, "HSE06-D3(BJ)": 1.37, "rev-vdW-DF2": 1.34, "RPBE": 3.13, "ωB97M-V": 1.32}, {"member": "hydroxylated β-Ga₂O₃(010), with 5.8 terminal OH and 5.8 bridging OH per nm²", "note": "Its own record lists a doubt. Its largest rise ends at a product far above its lowest.", "r²SCAN+rVV10": 0.53, "HSE06-D3(BJ)": 0.46, "rev-vdW-DF2": 0.5, "RPBE": 1.86, "ωB97M-V": 0.49}, {"member": "α-cristobalite SiO₂(101) with 4.9 single silanols per nm²", "note": "Its own record lists a doubt. Its barrier is out of a deeper well, in which a bond has already changed.", "r²SCAN+rVV10": 0.76, "HSE06-D3(BJ)": 0.6, "rev-vdW-DF2": 0.62, "RPBE": 0.98, "ωB97M-V": 0.84}, {"member": "β-Si₃N₄(0001) with 6.0 NH₂ and 6.0 NH per nm²", "note": "Its own record lists a doubt.", "r²SCAN+rVV10": 1.54, "HSE06-D3(BJ)": 1.61, "rev-vdW-DF2": 1.62, "RPBE": 3.23, "ωB97M-V": 1.59}, {"member": "θ-TaN(0001), with a full layer of NH in the places of the next N", "note": "No path was found."}]}, {"quantity": "the saddle's energy from the gas, in eV", "methods_and_checks": [{"for": ["Ge(100)-(2×1), with one H on each dimer atom"], "about": "Plane-wave PAW DFT on slabs in the DFT code, with no zero-point terms. A learned potential proposed the structures, r²SCAN+rVV10 converged them, and any other method is a single point on those. This sort of step hasn't been checked against measurements. Where 17 of our saddles' energies from the gas were set against experiments, mostly for small molecules on silicon and metals, r²SCAN+rVV10 was off by 0.38 eV on average (70% of their mean size), and too low in 16. On the same structures the error was 0.30 eV (55%) in rev-vdW-DF2, 0.28 eV (51%) in RPBE. RPBE has no dispersion term, so can put a state that dispersion binds, as it does a large adsorbed molecule, far too high. The methods' agreement is therefore also counted without it."}, {"for": ["Ge(100)-(2×1), with one OH and one H on each dimer, and every OH on the same side of the row"], "about": "Plane-wave PAW DFT on slabs in the DFT code, with no zero-point terms. A learned potential proposed the structures, r²SCAN+rVV10 converged them, and any other method is a single point on those. This sort of step missed our check against measurements. Against 4 measured apparent activation energies, of silanes with silica's OH and of water with Al–CH₃, with zero-point terms added, r²SCAN+rVV10 was off by 0.27 eV on average (31% of their mean size), and too low in 2. On the same structures the error was 0.26 eV (30%) in HSE06-D3(BJ), 0.28 eV (33%) in rev-vdW-DF2, 0.48 eV (56%) in RPBE. Of 5 differences over 0.3 eV between those cases, r²SCAN+rVV10 had the right sign in 3, and was off by 0.45 eV (55%) on average. One reference was measured in supercritical CO₂, and one is our slope through two measured rates. No barrier of a metal precursor, or on a nitride, was checked. As a rough test of energies, one molecule's ligand exchanges in r²SCAN+rVV10 released this share of a whole cycle's measured heat, which includes the film's condensation: 72% for Al₂O₃. RPBE has no dispersion term, so can put a state that dispersion binds, as it does a large adsorbed molecule, far too high. The methods' agreement is therefore also counted without it. A value “on a cluster” is a hybrid's on the slab, corrected to the named method on a cluster that is cut from it, and so isn't independent of that hybrid's."}, {"for": ["TiN(111), with a full layer of NH in the places of the next N", "amorphous HfO₂ with 6.7 OH per nm²", "amorphous InGaZnO₄ with 6.9 OH per nm²", "amorphous Ta₂O₅ with 4.7 OH per nm²", "chlorinated α-Al₂O₃(0001), with 5.1 terminal Cl and 5.1 bridging OH per nm²", "hydroxylated anatase TiO₂(001), with 4.7 terminal OH per nm²", "hydroxylated bixbyite In₂O₃(111), with 3.4 bridging OH per nm²", "hydroxylated hexagonal La₂O₃(0001), with 10.0 OH per nm²", "hydroxylated monoclinic HfO₂(-111), with 2.3 terminal OH and 2.3 bridging OH per nm²", "hydroxylated monoclinic HfO₂(-111), with 2.3 terminal OH, 2.3 bridging OH and 2.3 H₂O per nm²", "hydroxylated monoclinic HfO₂(001), with 7.6 bridging OH per nm²", "hydroxylated monoclinic ZrO₂(-111), with 2.3 terminal OH, 2.3 bridging OH and 2.3 H₂O per nm²", "hydroxylated monoclinic ZrO₂(001), with 7.5 bridging OH per nm²", "hydroxylated wurtzite ZnO(0001), with 5.6 bridging OH per nm²", "hydroxylated wurtzite ZnO(10-10), with 3.0 terminal OH, 3.0 bridging OH and 3.0 H₂O per nm²", "hydroxylated α-Al₂O₃(0001), with 15.3 bridging OH per nm²", "hydroxylated β-Ga₂O₃(010), with 5.8 terminal OH and 5.8 bridging OH per nm²", "α-cristobalite SiO₂(101) with 4.9 single silanols per nm²", "β-Si₃N₄(0001) with 6.0 NH₂ and 6.0 NH per nm²", "θ-TaN(0001), with a full layer of NH in the places of the next N"], "about": "Plane-wave PAW DFT on slabs in the DFT code, with no zero-point terms. A learned potential proposed the structures, r²SCAN+rVV10 converged them, and any other method is a single point on those. This sort of step missed our check against measurements. Against 4 measured apparent activation energies, of silanes with silica's OH and of water with Al–CH₃, with zero-point terms added, r²SCAN+rVV10 was off by 0.27 eV on average (31% of their mean size), and too low in 2. On the same structures the error was 0.26 eV (30%) in HSE06-D3(BJ), 0.28 eV (33%) in rev-vdW-DF2, 0.48 eV (56%) in RPBE. Of 5 differences over 0.3 eV between those cases, r²SCAN+rVV10 had the right sign in 3, and was off by 0.45 eV (55%) on average. One reference was measured in supercritical CO₂, and one is our slope through two measured rates. No barrier of a metal precursor, or on a nitride, was checked. As a rough test of energies, one molecule's ligand exchanges in r²SCAN+rVV10 released this share of a whole cycle's measured heat, which includes the film's condensation: 72% for Al₂O₃. RPBE has no dispersion term, so can put a state that dispersion binds, as it does a large adsorbed molecule, far too high. The methods' agreement is therefore also counted without it."}], "members": [{"member": "Ge(100)-(2×1), with one H on each dimer atom", "note": "No path was found."}, {"member": "Ge(100)-(2×1), with one OH and one H on each dimer, and every OH on the same side of the row", "r²SCAN+rVV10": -0.94, "HSE06-D3(BJ)": -0.92, "rev-vdW-DF2": -0.69, "RPBE": 1.46, "ωB97M-V on a cluster": -1.0}, {"member": "TiN(111), with a full layer of NH in the places of the next N", "note": "Its own record lists a doubt.", "r²SCAN+rVV10": 0.99, "rev-vdW-DF2": 1.21, "RPBE": 4.22}, {"member": "amorphous HfO₂ with 6.7 OH per nm²", "note": "Its value was withheld."}, {"member": "amorphous InGaZnO₄ with 6.9 OH per nm²", "note": "Its own record lists a doubt. It lies at whichever site of one amorphous patch its own search chose, so a difference from another member can be that of their sites. Its saddle is very loose, or another motion's.", "r²SCAN+rVV10": -1.67, "HSE06-D3(BJ)": -1.53, "rev-vdW-DF2": -1.36, "RPBE": 1.11}, {"member": "amorphous Ta₂O₅ with 4.7 OH per nm²", "note": "A path with no barrier was found."}, {"member": "chlorinated α-Al₂O₃(0001), with 5.1 terminal Cl and 5.1 bridging OH per nm²", "note": "Its own record lists a doubt. Its barrier is out of a deeper well, in which a bond has already changed.", "r²SCAN+rVV10": 1.54, "rev-vdW-DF2": 1.63, "RPBE": 4.81, "ωB97M-V": 1.31}, {"member": "hydroxylated anatase TiO₂(001), with 4.7 terminal OH per nm²", "note": "A path with no barrier was found."}, {"member": "hydroxylated bixbyite In₂O₃(111), with 3.4 bridging OH per nm²", "note": "Its own record lists a doubt. Its largest rise ends at a product far above its lowest.", "r²SCAN+rVV10": -1.24, "HSE06-D3(BJ)": -1.37, "rev-vdW-DF2": -0.93, "RPBE": 1.24}, {"member": "hydroxylated hexagonal La₂O₃(0001), with 10.0 OH per nm²", "r²SCAN+rVV10": -1.04, "HSE06-D3(BJ)": -1.3, "rev-vdW-DF2": -0.69, "RPBE": 1.77, "ωB97M-V": -1.02}, {"member": "hydroxylated monoclinic HfO₂(-111), with 2.3 terminal OH and 2.3 bridging OH per nm²", "note": "Its own record lists a doubt. Its largest rise ends at a product far above its lowest.", "r²SCAN+rVV10": -1.47, "HSE06-D3(BJ)": -1.62, "rev-vdW-DF2": -1.03, "RPBE": 1.39, "ωB97M-V": -1.48}, {"member": "hydroxylated monoclinic HfO₂(-111), with 2.3 terminal OH, 2.3 bridging OH and 2.3 H₂O per nm²", "note": "Its own record lists a doubt. Its largest rise ends at a product far above its lowest.", "r²SCAN+rVV10": -0.83, "HSE06-D3(BJ)": -0.92, "rev-vdW-DF2": -0.43, "RPBE": 2.07, "ωB97M-V": -0.91}, {"member": "hydroxylated monoclinic HfO₂(001), with 7.6 bridging OH per nm²", "note": "Its own record lists a doubt. On a finer k-mesh, r²SCAN+rVV10 gives -1.12 eV. Its largest rise ends at a product far above its lowest.", "r²SCAN+rVV10": -1.1, "HSE06-D3(BJ)": -1.19, "rev-vdW-DF2": -0.6, "RPBE": 2.87, "ωB97M-V": -1.18}, {"member": "hydroxylated monoclinic ZrO₂(-111), with 2.3 terminal OH, 2.3 bridging OH and 2.3 H₂O per nm²", "note": "Its own record lists a doubt. Its largest rise ends at a product far above its lowest.", "r²SCAN+rVV10": -0.87, "HSE06-D3(BJ)": -0.97, "rev-vdW-DF2": -0.49, "RPBE": 2.0, "ωB97M-V": -0.93}, {"member": "hydroxylated monoclinic ZrO₂(001), with 7.5 bridging OH per nm²", "note": "Its own record lists a doubt. Its largest rise ends at a product far above its lowest.", "r²SCAN+rVV10": -1.02, "HSE06-D3(BJ)": -1.16, "rev-vdW-DF2": -0.68, "RPBE": 1.83, "ωB97M-V": -1.12}, {"member": "hydroxylated wurtzite ZnO(0001), with 5.6 bridging OH per nm²", "note": "Its own record lists a doubt.", "r²SCAN+rVV10": -1.95, "HSE06-D3(BJ)": -1.98, "rev-vdW-DF2": -1.39, "RPBE": 1.36}, {"member": "hydroxylated wurtzite ZnO(10-10), with 3.0 terminal OH, 3.0 bridging OH and 3.0 H₂O per nm²", "note": "Its own record lists a doubt. Its largest rise ends at a product far above its lowest.", "r²SCAN+rVV10": -1.04, "HSE06-D3(BJ)": -0.89, "rev-vdW-DF2": -0.63, "RPBE": 1.61}, {"member": "hydroxylated α-Al₂O₃(0001), with 15.3 bridging OH per nm²", "note": "Its own record lists a doubt.", "r²SCAN+rVV10": 0.38, "HSE06-D3(BJ)": 0.34, "rev-vdW-DF2": 0.59, "RPBE": 3.13, "ωB97M-V": 0.34}, {"member": "hydroxylated β-Ga₂O₃(010), with 5.8 terminal OH and 5.8 bridging OH per nm²", "note": "Its own record lists a doubt. Its largest rise ends at a product far above its lowest.", "r²SCAN+rVV10": -0.79, "rev-vdW-DF2": -0.49, "RPBE": 1.86, "ωB97M-V": -0.71}, {"member": "α-cristobalite SiO₂(101) with 4.9 single silanols per nm²", "note": "Its own record lists a doubt. Its barrier is out of a deeper well, in which a bond has already changed.", "r²SCAN+rVV10": -0.86, "HSE06-D3(BJ)": -0.85, "rev-vdW-DF2": -0.73, "RPBE": 0.98, "ωB97M-V": -0.82}, {"member": "β-Si₃N₄(0001) with 6.0 NH₂ and 6.0 NH per nm²", "note": "Its own record lists a doubt.", "r²SCAN+rVV10": 0.81, "HSE06-D3(BJ)": 0.81, "rev-vdW-DF2": 1.03, "RPBE": 3.23, "ωB97M-V": 0.79}, {"member": "θ-TaN(0001), with a full layer of NH in the places of the next N", "note": "No path was found."}]}, {"quantity": "the adsorption energy, in eV", "methods_and_checks": [{"for": ["Ge(100)-(2×1), with one H on each dimer atom"], "about": "Plane-wave PAW DFT on slabs in the DFT code, with no zero-point terms. A learned potential proposed the structures, r²SCAN+rVV10 converged them, and any other method is a single point on those. This sort of step hasn't been checked against measurements. Where 17 of our saddles' energies from the gas were set against experiments, mostly for small molecules on silicon and metals, r²SCAN+rVV10 was off by 0.38 eV on average (70% of their mean size), and too low in 16. On the same structures the error was 0.30 eV (55%) in rev-vdW-DF2, 0.28 eV (51%) in RPBE. RPBE has no dispersion term, so can put a state that dispersion binds, as it does a large adsorbed molecule, far too high. The methods' agreement is therefore also counted without it."}, {"for": ["Ge(100)-(2×1), with one OH and one H on each dimer, and every OH on the same side of the row"], "about": "Plane-wave PAW DFT on slabs in the DFT code, with no zero-point terms. A learned potential proposed the structures, r²SCAN+rVV10 converged them, and any other method is a single point on those. This sort of step missed our check against measurements. Against 4 measured apparent activation energies, of silanes with silica's OH and of water with Al–CH₃, with zero-point terms added, r²SCAN+rVV10 was off by 0.27 eV on average (31% of their mean size), and too low in 2. On the same structures the error was 0.26 eV (30%) in HSE06-D3(BJ), 0.28 eV (33%) in rev-vdW-DF2, 0.48 eV (56%) in RPBE. Of 5 differences over 0.3 eV between those cases, r²SCAN+rVV10 had the right sign in 3, and was off by 0.45 eV (55%) on average. One reference was measured in supercritical CO₂, and one is our slope through two measured rates. No barrier of a metal precursor, or on a nitride, was checked. As a rough test of energies, one molecule's ligand exchanges in r²SCAN+rVV10 released this share of a whole cycle's measured heat, which includes the film's condensation: 72% for Al₂O₃. RPBE has no dispersion term, so can put a state that dispersion binds, as it does a large adsorbed molecule, far too high. The methods' agreement is therefore also counted without it. A value “on a cluster” is a hybrid's on the slab, corrected to the named method on a cluster that is cut from it, and so isn't independent of that hybrid's."}, {"for": ["TiN(111), with a full layer of NH in the places of the next N", "amorphous HfO₂ with 6.7 OH per nm²", "amorphous InGaZnO₄ with 6.9 OH per nm²", "amorphous Ta₂O₅ with 4.7 OH per nm²", "chlorinated α-Al₂O₃(0001), with 5.1 terminal Cl and 5.1 bridging OH per nm²", "hydroxylated anatase TiO₂(001), with 4.7 terminal OH per nm²", "hydroxylated bixbyite In₂O₃(111), with 3.4 bridging OH per nm²", "hydroxylated hexagonal La₂O₃(0001), with 10.0 OH per nm²", "hydroxylated monoclinic HfO₂(-111), with 2.3 terminal OH and 2.3 bridging OH per nm²", "hydroxylated monoclinic HfO₂(-111), with 2.3 terminal OH, 2.3 bridging OH and 2.3 H₂O per nm²", "hydroxylated monoclinic HfO₂(001), with 7.6 bridging OH per nm²", "hydroxylated monoclinic ZrO₂(-111), with 2.3 terminal OH, 2.3 bridging OH and 2.3 H₂O per nm²", "hydroxylated monoclinic ZrO₂(001), with 7.5 bridging OH per nm²", "hydroxylated wurtzite ZnO(0001), with 5.6 bridging OH per nm²", "hydroxylated wurtzite ZnO(10-10), with 3.0 terminal OH, 3.0 bridging OH and 3.0 H₂O per nm²", "hydroxylated α-Al₂O₃(0001), with 15.3 bridging OH per nm²", "hydroxylated β-Ga₂O₃(010), with 5.8 terminal OH and 5.8 bridging OH per nm²", "α-cristobalite SiO₂(101) with 4.9 single silanols per nm²", "β-Si₃N₄(0001) with 6.0 NH₂ and 6.0 NH per nm²", "θ-TaN(0001), with a full layer of NH in the places of the next N"], "about": "Plane-wave PAW DFT on slabs in the DFT code, with no zero-point terms. A learned potential proposed the structures, r²SCAN+rVV10 converged them, and any other method is a single point on those. This sort of step missed our check against measurements. Against 4 measured apparent activation energies, of silanes with silica's OH and of water with Al–CH₃, with zero-point terms added, r²SCAN+rVV10 was off by 0.27 eV on average (31% of their mean size), and too low in 2. On the same structures the error was 0.26 eV (30%) in HSE06-D3(BJ), 0.28 eV (33%) in rev-vdW-DF2, 0.48 eV (56%) in RPBE. Of 5 differences over 0.3 eV between those cases, r²SCAN+rVV10 had the right sign in 3, and was off by 0.45 eV (55%) on average. One reference was measured in supercritical CO₂, and one is our slope through two measured rates. No barrier of a metal precursor, or on a nitride, was checked. As a rough test of energies, one molecule's ligand exchanges in r²SCAN+rVV10 released this share of a whole cycle's measured heat, which includes the film's condensation: 72% for Al₂O₃. RPBE has no dispersion term, so can put a state that dispersion binds, as it does a large adsorbed molecule, far too high. The methods' agreement is therefore also counted without it."}], "members": [{"member": "Ge(100)-(2×1), with one H on each dimer atom", "r²SCAN+rVV10": -0.83, "HSE06-D3(BJ)": -1.02, "rev-vdW-DF2": -0.73, "RPBE": 0.73, "ωB97M-V": -0.99}, {"member": "Ge(100)-(2×1), with one OH and one H on each dimer, and every OH on the same side of the row", "r²SCAN+rVV10": -1.04, "HSE06-D3(BJ)": -1.02, "rev-vdW-DF2": -0.79, "RPBE": 1.3, "ωB97M-V on a cluster": -1.16}, {"member": "TiN(111), with a full layer of NH in the places of the next N", "note": "Its own record lists a doubt.", "r²SCAN+rVV10": -0.95, "rev-vdW-DF2": -0.81, "RPBE": 0.57}, {"member": "amorphous HfO₂ with 6.7 OH per nm²", "note": "Its own record lists a doubt. Its largest rise ends at a product far above its lowest. It lies at whichever site of one amorphous patch its own search chose, so a difference from another member can be that of their sites.", "HSE06-D3(BJ)": -1.42, "rev-vdW-DF2": -1.08, "RPBE": 0.56}, {"member": "amorphous InGaZnO₄ with 6.9 OH per nm²", "note": "Its own record lists a doubt. In its adsorbed state a bond of the surface's own has already changed. It lies at whichever site of one amorphous patch its own search chose, so a difference from another member can be that of their sites.", "r²SCAN+rVV10": -1.9, "HSE06-D3(BJ)": -1.73, "rev-vdW-DF2": -1.54, "RPBE": 1.09}, {"member": "amorphous Ta₂O₅ with 4.7 OH per nm²", "note": "It lies at whichever site of one amorphous patch its own search chose, so a difference from another member can be that of their sites.", "r²SCAN+rVV10": -1.31, "HSE06-D3(BJ)": -1.5, "rev-vdW-DF2": -1.09, "RPBE": 0.72, "ωB97M-V": -1.3}, {"member": "chlorinated α-Al₂O₃(0001), with 5.1 terminal Cl and 5.1 bridging OH per nm²", "note": "Its own record lists a doubt. Its barrier is out of a deeper well, in which a bond has already changed.", "r²SCAN+rVV10": -0.55, "HSE06-D3(BJ)": -0.63, "rev-vdW-DF2": -0.46, "RPBE": 0.44, "ωB97M-V": -0.63}, {"member": "hydroxylated anatase TiO₂(001), with 4.7 terminal OH per nm²", "note": "Its own record lists a doubt.", "r²SCAN+rVV10": -0.86, "HSE06-D3(BJ)": -0.96, "rev-vdW-DF2": -0.7, "RPBE": 0.53}, {"member": "hydroxylated bixbyite In₂O₃(111), with 3.4 bridging OH per nm²", "note": "Its own record lists a doubt. In its adsorbed state a bond of the surface's own has already changed. Its largest rise ends at a product far above its lowest.", "r²SCAN+rVV10": -1.42, "HSE06-D3(BJ)": -1.54, "rev-vdW-DF2": -1.14, "RPBE": 0.89}, {"member": "hydroxylated hexagonal La₂O₃(0001), with 10.0 OH per nm²", "note": "In its adsorbed state a bond of the surface's own has already changed.", "r²SCAN+rVV10": -1.3, "HSE06-D3(BJ)": -1.55, "rev-vdW-DF2": -0.9, "RPBE": 1.51, "ωB97M-V": -1.36}, {"member": "hydroxylated monoclinic HfO₂(-111), with 2.3 terminal OH and 2.3 bridging OH per nm²", "note": "Its own record lists a doubt. Its largest rise ends at a product far above its lowest.", "r²SCAN+rVV10": -1.55, "HSE06-D3(BJ)": -1.71, "rev-vdW-DF2": -1.1, "RPBE": 1.22, "ωB97M-V": -1.62}, {"member": "hydroxylated monoclinic HfO₂(-111), with 2.3 terminal OH, 2.3 bridging OH and 2.3 H₂O per nm²", "note": "Its own record lists a doubt. Its largest rise ends at a product far above its lowest.", "r²SCAN+rVV10": -0.96, "HSE06-D3(BJ)": -1.14, "rev-vdW-DF2": -0.73, "RPBE": 0.88, "ωB97M-V": -1.02}, {"member": "hydroxylated monoclinic HfO₂(001), with 7.6 bridging OH per nm²", "note": "Its own record lists a doubt. On a finer k-mesh, r²SCAN+rVV10 gives -1.25 eV. Its largest rise ends at a product far above its lowest.", "r²SCAN+rVV10": -1.21, "HSE06-D3(BJ)": -1.39, "rev-vdW-DF2": -0.91, "RPBE": 1.0, "ωB97M-V": -1.34}, {"member": "hydroxylated monoclinic ZrO₂(-111), with 2.3 terminal OH, 2.3 bridging OH and 2.3 H₂O per nm²", "note": "Its own record lists a doubt. Its largest rise ends at a product far above its lowest.", "r²SCAN+rVV10": -0.97, "HSE06-D3(BJ)": -1.15, "rev-vdW-DF2": -0.75, "RPBE": 0.86, "ωB97M-V": -1.02}, {"member": "hydroxylated monoclinic ZrO₂(001), with 7.5 bridging OH per nm²", "note": "Its own record lists a doubt. Its largest rise ends at a product far above its lowest.", "r²SCAN+rVV10": -1.18, "HSE06-D3(BJ)": -1.39, "rev-vdW-DF2": -0.91, "RPBE": 0.98, "ωB97M-V": -1.31}, {"member": "hydroxylated wurtzite ZnO(0001), with 5.6 bridging OH per nm²", "note": "Its own record lists a doubt. In its adsorbed state a bond of the surface's own has already changed.", "r²SCAN+rVV10": -2.23, "HSE06-D3(BJ)": -2.29, "rev-vdW-DF2": -1.71, "RPBE": 0.94}, {"member": "hydroxylated wurtzite ZnO(10-10), with 3.0 terminal OH, 3.0 bridging OH and 3.0 H₂O per nm²", "note": "Its own record lists a doubt. Its largest rise ends at a product far above its lowest.", "r²SCAN+rVV10": -1.1, "HSE06-D3(BJ)": -0.97, "rev-vdW-DF2": -0.68, "RPBE": 1.57}, {"member": "hydroxylated α-Al₂O₃(0001), with 15.3 bridging OH per nm²", "note": "Its own record lists a doubt.", "r²SCAN+rVV10": -0.9, "HSE06-D3(BJ)": -1.04, "rev-vdW-DF2": -0.75, "RPBE": 0.56, "ωB97M-V": -0.98}, {"member": "hydroxylated β-Ga₂O₃(010), with 5.8 terminal OH and 5.8 bridging OH per nm²", "note": "Its own record lists a doubt. Its largest rise ends at a product far above its lowest.", "r²SCAN+rVV10": -1.16, "HSE06-D3(BJ)": -1.1, "rev-vdW-DF2": -0.88, "RPBE": 1.05, "ωB97M-V": -1.19}, {"member": "α-cristobalite SiO₂(101) with 4.9 single silanols per nm²", "note": "Its own record lists a doubt. Its barrier is out of a deeper well, in which a bond has already changed.", "r²SCAN+rVV10": -0.93, "HSE06-D3(BJ)": -0.96, "rev-vdW-DF2": -0.79, "RPBE": 0.43, "ωB97M-V": -0.95}, {"member": "β-Si₃N₄(0001) with 6.0 NH₂ and 6.0 NH per nm²", "note": "Its own record lists a doubt.", "r²SCAN+rVV10": -0.73, "HSE06-D3(BJ)": -0.8, "rev-vdW-DF2": -0.59, "RPBE": 0.52, "ωB97M-V": -0.8}, {"member": "θ-TaN(0001), with a full layer of NH in the places of the next N", "note": "Its own record lists a doubt.", "r²SCAN+rVV10": -1.09, "rev-vdW-DF2": -0.81, "RPBE": 0.68}]}, {"quantity": "the reaction energy, in eV", "methods_and_checks": [{"for": ["Ge(100)-(2×1), with one H on each dimer atom"], "about": "Plane-wave PAW DFT on slabs in the DFT code, with no zero-point terms. A learned potential proposed the structures, r²SCAN+rVV10 converged them, and any other method is a single point on those. This sort of step hasn't been checked against measurements. Where 17 of our saddles' energies from the gas were set against experiments, mostly for small molecules on silicon and metals, r²SCAN+rVV10 was off by 0.38 eV on average (70% of their mean size), and too low in 16. On the same structures the error was 0.30 eV (55%) in rev-vdW-DF2, 0.28 eV (51%) in RPBE. RPBE has no dispersion term, so can put a state that dispersion binds, as it does a large adsorbed molecule, far too high. The methods' agreement is therefore also counted without it."}, {"for": ["Ge(100)-(2×1), with one OH and one H on each dimer, and every OH on the same side of the row"], "about": "Plane-wave PAW DFT on slabs in the DFT code, with no zero-point terms. A learned potential proposed the structures, r²SCAN+rVV10 converged them, and any other method is a single point on those. This sort of step missed our check against measurements. Against 4 measured apparent activation energies, of silanes with silica's OH and of water with Al–CH₃, with zero-point terms added, r²SCAN+rVV10 was off by 0.27 eV on average (31% of their mean size), and too low in 2. On the same structures the error was 0.26 eV (30%) in HSE06-D3(BJ), 0.28 eV (33%) in rev-vdW-DF2, 0.48 eV (56%) in RPBE. Of 5 differences over 0.3 eV between those cases, r²SCAN+rVV10 had the right sign in 3, and was off by 0.45 eV (55%) on average. One reference was measured in supercritical CO₂, and one is our slope through two measured rates. No barrier of a metal precursor, or on a nitride, was checked. As a rough test of energies, one molecule's ligand exchanges in r²SCAN+rVV10 released this share of a whole cycle's measured heat, which includes the film's condensation: 72% for Al₂O₃. RPBE has no dispersion term, so can put a state that dispersion binds, as it does a large adsorbed molecule, far too high. The methods' agreement is therefore also counted without it. A value “on a cluster” is a hybrid's on the slab, corrected to the named method on a cluster that is cut from it, and so isn't independent of that hybrid's."}, {"for": ["TiN(111), with a full layer of NH in the places of the next N", "amorphous HfO₂ with 6.7 OH per nm²", "amorphous InGaZnO₄ with 6.9 OH per nm²", "amorphous Ta₂O₅ with 4.7 OH per nm²", "chlorinated α-Al₂O₃(0001), with 5.1 terminal Cl and 5.1 bridging OH per nm²", "hydroxylated anatase TiO₂(001), with 4.7 terminal OH per nm²", "hydroxylated bixbyite In₂O₃(111), with 3.4 bridging OH per nm²", "hydroxylated hexagonal La₂O₃(0001), with 10.0 OH per nm²", "hydroxylated monoclinic HfO₂(-111), with 2.3 terminal OH and 2.3 bridging OH per nm²", "hydroxylated monoclinic HfO₂(-111), with 2.3 terminal OH, 2.3 bridging OH and 2.3 H₂O per nm²", "hydroxylated monoclinic HfO₂(001), with 7.6 bridging OH per nm²", "hydroxylated monoclinic ZrO₂(-111), with 2.3 terminal OH, 2.3 bridging OH and 2.3 H₂O per nm²", "hydroxylated monoclinic ZrO₂(001), with 7.5 bridging OH per nm²", "hydroxylated wurtzite ZnO(0001), with 5.6 bridging OH per nm²", "hydroxylated wurtzite ZnO(10-10), with 3.0 terminal OH, 3.0 bridging OH and 3.0 H₂O per nm²", "hydroxylated α-Al₂O₃(0001), with 15.3 bridging OH per nm²", "hydroxylated β-Ga₂O₃(010), with 5.8 terminal OH and 5.8 bridging OH per nm²", "α-cristobalite SiO₂(101) with 4.9 single silanols per nm²", "β-Si₃N₄(0001) with 6.0 NH₂ and 6.0 NH per nm²", "θ-TaN(0001), with a full layer of NH in the places of the next N"], "about": "Plane-wave PAW DFT on slabs in the DFT code, with no zero-point terms. A learned potential proposed the structures, r²SCAN+rVV10 converged them, and any other method is a single point on those. This sort of step missed our check against measurements. Against 4 measured apparent activation energies, of silanes with silica's OH and of water with Al–CH₃, with zero-point terms added, r²SCAN+rVV10 was off by 0.27 eV on average (31% of their mean size), and too low in 2. On the same structures the error was 0.26 eV (30%) in HSE06-D3(BJ), 0.28 eV (33%) in rev-vdW-DF2, 0.48 eV (56%) in RPBE. Of 5 differences over 0.3 eV between those cases, r²SCAN+rVV10 had the right sign in 3, and was off by 0.45 eV (55%) on average. One reference was measured in supercritical CO₂, and one is our slope through two measured rates. No barrier of a metal precursor, or on a nitride, was checked. As a rough test of energies, one molecule's ligand exchanges in r²SCAN+rVV10 released this share of a whole cycle's measured heat, which includes the film's condensation: 72% for Al₂O₃. RPBE has no dispersion term, so can put a state that dispersion binds, as it does a large adsorbed molecule, far too high. The methods' agreement is therefore also counted without it."}], "members": [{"member": "Ge(100)-(2×1), with one H on each dimer atom", "r²SCAN+rVV10": -0.6, "HSE06-D3(BJ)": -0.98, "rev-vdW-DF2": -0.61, "RPBE": 0.31, "ωB97M-V": -0.73}, {"member": "Ge(100)-(2×1), with one OH and one H on each dimer, and every OH on the same side of the row", "r²SCAN+rVV10": -1.52, "HSE06-D3(BJ)": -1.69, "rev-vdW-DF2": -1.39, "RPBE": -0.43}, {"member": "TiN(111), with a full layer of NH in the places of the next N", "note": "Its own record lists a doubt.", "r²SCAN+rVV10": -0.61, "rev-vdW-DF2": -0.42, "RPBE": 1.66}, {"member": "amorphous HfO₂ with 6.7 OH per nm²", "note": "Its own record lists a doubt. Its largest rise ends at a product far above its lowest. It lies at whichever site of one amorphous patch its own search chose, so a difference from another member can be that of their sites.", "r²SCAN+rVV10": -2.14, "HSE06-D3(BJ)": -2.24, "rev-vdW-DF2": -1.79, "ωB97M-V": -2.26}, {"member": "amorphous InGaZnO₄ with 6.9 OH per nm²", "note": "Other bonds changed too, so its value isn't this step's."}, {"member": "amorphous Ta₂O₅ with 4.7 OH per nm²", "note": "In RPBE another of its products lies lower. It lies at whichever site of one amorphous patch its own search chose, so a difference from another member can be that of their sites.", "r²SCAN+rVV10": -1.96, "HSE06-D3(BJ)": -2.16, "rev-vdW-DF2": -1.67, "RPBE": -0.03, "ωB97M-V": -2.06}, {"member": "chlorinated α-Al₂O₃(0001), with 5.1 terminal Cl and 5.1 bridging OH per nm²", "note": "Its own record lists a doubt. Its barrier is out of a deeper well, in which a bond has already changed.", "r²SCAN+rVV10": 0.49, "HSE06-D3(BJ)": 0.26, "rev-vdW-DF2": 0.53, "RPBE": 1.5, "ωB97M-V": 0.31}, {"member": "hydroxylated anatase TiO₂(001), with 4.7 terminal OH per nm²", "note": "Its own record lists a doubt.", "r²SCAN+rVV10": -1.59, "HSE06-D3(BJ)": -1.77, "rev-vdW-DF2": -1.43, "RPBE": -0.4}, {"member": "hydroxylated bixbyite In₂O₃(111), with 3.4 bridging OH per nm²", "note": "Its own record lists a doubt. Its largest rise ends at a product far above its lowest.", "r²SCAN+rVV10": -1.97, "HSE06-D3(BJ)": -2.18, "rev-vdW-DF2": -1.59, "RPBE": -0.14}, {"member": "hydroxylated hexagonal La₂O₃(0001), with 10.0 OH per nm²", "note": "In RPBE another of its products lies lower.", "r²SCAN+rVV10": -1.82, "HSE06-D3(BJ)": -2.14, "rev-vdW-DF2": -1.46, "RPBE": 0.18, "ωB97M-V": -1.89}, {"member": "hydroxylated monoclinic HfO₂(-111), with 2.3 terminal OH and 2.3 bridging OH per nm²", "note": "Its own record lists a doubt. Its largest rise ends at a product far above its lowest.", "r²SCAN+rVV10": -2.36, "HSE06-D3(BJ)": -2.57, "rev-vdW-DF2": -1.88, "RPBE": 0.07, "ωB97M-V": -2.59}, {"member": "hydroxylated monoclinic HfO₂(-111), with 2.3 terminal OH, 2.3 bridging OH and 2.3 H₂O per nm²", "note": "Its own record lists a doubt. In RPBE another of its products lies lower. Its largest rise ends at a product far above its lowest.", "r²SCAN+rVV10": -1.51, "HSE06-D3(BJ)": -1.68, "rev-vdW-DF2": -0.97, "RPBE": 1.43, "ωB97M-V": -1.66}, {"member": "hydroxylated monoclinic HfO₂(001), with 7.6 bridging OH per nm²", "note": "Its own record lists a doubt. In RPBE another of its products lies lower. Its largest rise ends at a product far above its lowest.", "r²SCAN+rVV10": -1.73, "HSE06-D3(BJ)": -1.95, "rev-vdW-DF2": -1.17, "RPBE": 1.63, "ωB97M-V": -1.98}, {"member": "hydroxylated monoclinic ZrO₂(-111), with 2.3 terminal OH, 2.3 bridging OH and 2.3 H₂O per nm²", "note": "Its own record lists a doubt. In RPBE another of its products lies lower. Its largest rise ends at a product far above its lowest.", "r²SCAN+rVV10": -1.57, "HSE06-D3(BJ)": -1.81, "rev-vdW-DF2": -1.07, "RPBE": 1.28, "ωB97M-V": -1.74}, {"member": "hydroxylated monoclinic ZrO₂(001), with 7.5 bridging OH per nm²", "note": "Its own record lists a doubt. In RPBE another of its products lies lower. Its largest rise ends at a product far above its lowest.", "r²SCAN+rVV10": -1.72, "HSE06-D3(BJ)": -1.95, "rev-vdW-DF2": -1.24, "RPBE": 1.3, "ωB97M-V": -1.97}, {"member": "hydroxylated wurtzite ZnO(0001), with 5.6 bridging OH per nm²", "note": "Its own record lists a doubt.", "r²SCAN+rVV10": -2.59, "HSE06-D3(BJ)": -2.75, "rev-vdW-DF2": -2.18, "RPBE": -0.62}, {"member": "hydroxylated wurtzite ZnO(10-10), with 3.0 terminal OH, 3.0 bridging OH and 3.0 H₂O per nm²", "note": "Its own record lists a doubt. Its largest rise ends at a product far above its lowest.", "r²SCAN+rVV10": -1.55, "HSE06-D3(BJ)": -1.63, "rev-vdW-DF2": -1.28, "RPBE": -0.06}, {"member": "hydroxylated α-Al₂O₃(0001), with 15.3 bridging OH per nm²", "note": "Its own record lists a doubt.", "r²SCAN+rVV10": -0.92, "HSE06-D3(BJ)": -1.15, "rev-vdW-DF2": -0.75, "RPBE": 0.93, "ωB97M-V": -1.02}, {"member": "hydroxylated β-Ga₂O₃(010), with 5.8 terminal OH and 5.8 bridging OH per nm²", "note": "Its own record lists a doubt. Its largest rise ends at a product far above its lowest.", "r²SCAN+rVV10": -1.51, "HSE06-D3(BJ)": -1.56, "rev-vdW-DF2": -1.21, "RPBE": 0.09, "ωB97M-V": -1.62}, {"member": "α-cristobalite SiO₂(101) with 4.9 single silanols per nm²", "note": "Its own record lists a doubt. Its barrier is out of a deeper well, in which a bond has already changed.", "r²SCAN+rVV10": -1.55, "HSE06-D3(BJ)": -1.66, "rev-vdW-DF2": -1.42, "RPBE": -0.58, "ωB97M-V": -1.59}, {"member": "β-Si₃N₄(0001) with 6.0 NH₂ and 6.0 NH per nm²", "note": "Its own record lists a doubt.", "r²SCAN+rVV10": -0.21, "HSE06-D3(BJ)": -0.42, "rev-vdW-DF2": -0.08, "RPBE": 1.05}, {"member": "θ-TaN(0001), with a full layer of NH in the places of the next N", "note": "Its own record lists a doubt.", "RPBE": 1.94}]}]}